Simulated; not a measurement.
{"formula": "C8H7NO4S", "space_group": "P-1", "property": "spin–orbit splittings at the band edges", "method": {"name": "r²SCAN with spin–orbit coupling", "program": "dft", "known_error": "In our tests on 11 semiconductors with no atom heavier than tellurium, r²SCAN's split-off energies were typically 5% under the measured ones (in Carrier and Wei, arXiv:cond-mat/0403409), while its gaps are usually too narrow, and its spin splittings have had only one test against measurement (Sakano et al., arXiv:1205.3005)."}, "notes": ["The bands, and so the gap, were made self-consistent with spin–orbit coupling, with no atom moved.", "The crystal has an inversion, which with time reversal keeps every level twofold, so no band's spins are split.", "Coordinates of k are in the reciprocal axes of the conventional cell."], "caution": "The crystal's structure or ground state is in some doubt; see the notes after the results.", "values": {"r²SCAN_gap_without_the_coupling_eV": 1.93, "r²SCAN_gap_with_the_coupling_eV": 1.93, "valence_top_at": "zone-boundary point k = (0.5, 0, 0)", "conduction_bottom_at": "near k = (0.42, −0.17, 0.25)", "valence_spin_splitting_meV": 0, "valence_spin_splitting_coefficient_α_eV_Å": 0, "conduction_spin_splitting_meV": 0, "conduction_spin_splitting_coefficient_α_eV_Å": 0}, "structure": {"cell": {"a": 6.928, "b": 7.83, "c": 7.982, "alpha": 73.85, "beta": 85.46, "gamma": 81.56}, "sites": [["C", "2i", 0.0703, 0.2547, 0.1135], ["C", "2i", 0.1211, 0.0584, 0.2011], ["C", "2i", 0.2099, 0.6772, 0.4367], ["C", "2i", 0.2424, 0.4989, 0.5312], ["C", "2i", 0.2612, 0.8111, 0.5041], ["C", "2i", 0.3275, 0.4548, 0.6925], ["C", "2i", 0.3432, 0.7632, 0.6694], ["C", "2i", 0.378, 0.5862, 0.762], ["H", "2i", 0.0124, 1.0058, 0.7747], ["H", "2i", 0.0596, 0.5806, 0.0808], ["H", "2i", 0.1461, 0.7114, 0.3103], ["H", "2i", 0.2198, 0.998, 0.1129], ["H", "2i", 0.2056, 0.3944, 0.4793], ["H", "2i", 0.3807, 0.8659, 0.7234], ["H", "2i", 0.4433, 0.5499, 0.8874], ["O", "2i", 0.0262, 0.7146, 0.029], ["O", "2i", 0.1161, 0.3735, 0.17], ["O", "2i", 0.3047, 0.1553, 0.7377], ["O", "2i", 0.4608, 0.2332, 0.924], ["N", "2i", 0.3671, 0.2697, 0.7903], ["S", "2i", 0.2354, 0.0394, 0.4017]], "relaxed_in": "r²SCAN+rVV10", "starting_structure": "a measured one from the Crystallography Open Database"}, "ground_state": {"method": "r²SCAN+rVV10", "program": "dft", "energy_above_hull_meV_per_atom": 351, "magnetic_order": "none"}, "notes_on_the_results": {"notes": ["Without the coupling, neither edge is a threefold level that lies clear of the other bands, so no split-off energy is given.", "The remaining notes are on the crystal's structure and ground state.", "In our tests on crystals of molecules, so narrow a gap in r²SCAN+rVV10 was typically 25 to 40% narrower than HSE06's, which may itself be too narrow."]}, "run_times": {"this_property": ["r²SCAN single point, 2 runs (42 atoms): 7 s (24 k-points) and 13 s (96 k-points) on 16 vCPUs.", "r²SCAN single point with band energies, 2 runs (42 atoms, 24 k-points): 14 s (bands at 59 k-points) and 15 s (bands at 105 k-points) on 16 vCPUs.", "r²SCAN+SOC single point with band energies (42 atoms, 24 k-points, with a search for the band edges over many further k-points): 19 s on 16 vCPUs (AMD EPYC).", "Together these used 18 vCPU-minutes."]}}